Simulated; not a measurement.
{"formula": "MnMoO4", "space_group": "P2/c", "property": "magnetic ground state among collinear orders", "method": {"name": "r²SCAN+U (U = 1.7 eV on Mn and 2.7 eV on Mo)", "program": "dft", "known_error": "On oxides and halides with a U in our tests, it told rightly whether a magnet has a net moment or is an antiferromagnet in 158 of 184, missed measured ordered moments by 0.3 μB on average, and gave an order to 10 of 11 that really have none."}, "notes": ["The moments are spins alone, and a site's is that within a sphere whose radius is about 0.4 of its atom's shortest bond.", "In our tests on oxides of divalent Mn or Ni, the gap in r²SCAN with a U was mostly too narrow, by up to 1.8 eV."], "caution": "Some of these results are doubtful; see the notes after them.", "values": {"magnetic_order": "antiferromagnetic", "kind_of_order_is_decided_in_this_method": true, "net_moment_μB_per_formula_unit": 0.0, "site_moments_μB": {"Mn": [4.11, -4.11]}, "list_of_orders": [{"order": "the ground state's order (spins opposed in none of the Mn–Mn pairs at 3.28 Å, none at 4.38 Å, all at 4.80 Å, none at 5.76 Å and all at 5.80 Å)", "energy_meV_per_magnetic_atom": -6.5}, {"order": "spins opposed in none of the Mn–Mn pairs at 3.28 Å, all at 4.38 Å, all at 4.80 Å, all at 5.76 Å and all at 5.80 Å", "energy_meV_per_magnetic_atom": -3.8}, {"order": "spins opposed in half of the Mn–Mn pairs at 3.28 Å, half at 4.38 Å, all at 4.80 Å, none at 5.76 Å and half at 5.80 Å", "energy_meV_per_magnetic_atom": -2.7}, {"order": "spins opposed in half of the Mn–Mn pairs at 3.28 Å, half at 4.38 Å, all at 4.80 Å, all at 5.76 Å and half at 5.80 Å", "energy_meV_per_magnetic_atom": -1.9}, {"order": "parallel spins", "energy_meV_per_magnetic_atom": 0}, {"order": "spins opposed in all of the Mn–Mn pairs at 3.28 Å, all at 4.38 Å, none at 4.80 Å, none at 5.76 Å and all at 5.80 Å", "energy_meV_per_magnetic_atom": 0.3}]}, "structure": {"cell": {"a": 4.804, "b": 5.764, "c": 4.959, "beta": 90.62}, "sites": [["Mn", "2e", 0, 0.1868, 0.25], ["Mo", "2f", 0.5, 0.6864, 0.25], ["O", "4g", 0.2481, 0.1242, 0.6015], ["O", "4g", 0.2874, 0.3967, 0.0542]], "relaxed_in": "r²SCAN+U (U = 1.7 eV on Mn and 2.7 eV on Mo)", "starting_structure": "a calculated one from the Materials Project"}, "ground_state": {"method": "r²SCAN+U", "program": "dft", "energy_above_hull_meV_per_atom": 0}, "notes_on_the_results": {"notes": ["By their coarse meshes of k-points, the list's energies can be several meV off.", "Spins are parallel out to 4.38 Å, and opposed in all of the Mn–Mn pairs at 4.80 Å and in none at 4.96 Å. The spins form alternating (100) layers, 4.8 Å apart.", "This is the lowest state found from 12 collinear starts. The list's distances and energies, per Mn, are from rougher runs with fewer k-points, on the structure relaxed from parallel spins. With the full k-points, and relaxed only where that promised a gain, this state lies 6.5 meV per Mn below parallel spins. The list leaves out further states, from −1.5 up."]}}